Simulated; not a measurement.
{"material": "amorphous SiO₂/largely crystalline HfO₂ with an oxide layer of 75% Lu and 25% Ca", "family": "dipole layers between amorphous silica and largely crystalline hafnia", "design": {"dopant": "Ca", "codopant": "Lu", "share": 75}, "added_cations_1e14_per_cm2": {"Ca": 1.81, "Lu": 5.44}, "method": "Learned potentials made this structure. NEP89 quenched the two films, and PET-MAD relaxed them, and then, with every mass set to 25 u, melted the middle of the stack at 5000 K, held it at 3200 K for 4.5 ps, cooled it to 1400 K in 9 ps and then to 100 K, and relaxed it. r²SCAN at 500 eV (PAW, Γ point, dipole correction) then relaxed it for up to 12 steps, towards 0.12 eV/Å. Atoms tagged 0 stayed where the potentials put them, and those tagged 2 moved as one body. The undoped stacks' and crystalline oxides' values were calculated beforehand in the DFT code, with the same PAW files. A threshold shift is the vacuum step of a blank, which is the same stack with a layer of HfO₂, less this stack's.", "check_against_measurements": "This method missed its check: for six elements, differences between mean shifts were 0.32 V off, where 0.25 was allowed and predicting no change gives 0.44. That supports a large change's direction, and not its size. The other quantities are unchecked. No measured shift was compared for Ca. No measured shift was compared for Lu.", "limits": "There is no silicon channel, gate metal or fixed charge, and the layer was put at the interface by hand. The potentials have no explicit long-range electrostatics. PET-MAD's energies favour large dipoles more than r²SCAN's do, so it probably exaggerates differences between layers. The slab's free faces can set its gap. The melt's height is fixed by an assumed volume for each oxide, which the added thickness mostly repeats.", "note": "This is one small glass. Its step scatters from glass to glass by 0.6 to 1.2 V, depending on the layer, so only the mean of many is a prediction. A state's shares are as the DFT code divides it among the atoms, and another division would give other shares.", "zero_of_the_shifts": "The blank only adds HfO₂ to HfO₂, which should shift nothing, yet its vacuum step lies 0.26 ± 0.05 V from that of the stack with no layer, for an unknown cause. So the zero of these shifts is unsure by about that much, and those from the blank were mostly more negative than the measured ones.", "threshold_shift_of_all_cells_V": {"mean": -0.442, "standard_error": 0.078, "cells": 128, "mean_from_the_stack_with_no_layer": -0.178}, "r2SCAN": {"vacuum_step_hafnia_less_silica_eV": -1.212, "slab_gap_eV": 3.939, "highest_filled_state_shares": {"O": 0.93, "Si": 0.02, "Hf": 0.02, "Lu": 0.02, "Ca": 0.01}, "lowest_empty_state_shares": {"O": 0.4, "Si": 0.0, "Hf": 0.58, "Lu": 0.01, "Ca": 0.0}, "threshold_shift_V": 0.246, "largest_force_left_eV_per_angstrom": 0.081, "dopants": {"Ca": {"effective_coordination_number": 5.54, "oxygen_bond_angstrom": 2.397, "share_of_its_oxygens_on_Si": 0.62, "share_of_its_oxygens_on_Hf": 0.38}, "Lu": {"effective_coordination_number": 5.18, "oxygen_bond_angstrom": 2.18, "share_of_its_oxygens_on_Si": 0.64, "share_of_its_oxygens_on_Hf": 0.48}}, "Si_O_Si_bridges": 38, "oxygens_on_one_Si": 20, "O_O_bonds": 0}, "HSE06_on_that_structure": {"vacuum_step_hafnia_less_silica_eV": -1.303, "slab_gap_eV": 5.018}, "structure_from_the_learned_potentials": {"cell_angstrom": [10.5, 10.5, 29.0], "elements": "O Si Si Si O O O Si O O O O O O O Si O O Si Si O O Si O O Si O O Si O Si O Si O Si O O O Si O O O O O Si Si O O O Si O O O O Si O O Si O O O O O Si O Si O Si Si Si O O O O Hf O O O Hf Hf O Hf O Hf Hf O O Hf O O O O Hf O O O O Hf Hf O O O Hf O O Hf O O O O Hf O Hf Hf O O Hf Hf Hf O O O O O O O O O Hf O O Hf Hf Hf Hf O O O O Hf O O O O O O O O O Lu Lu O O Lu O Ca O O O Ca Lu Lu Lu", "tags": "0001010110010101001110110111000101111000000100001001010101111010110001011212121111122222121211121222222211212221121212112122121111212212112221111111111111111111111", "positions_angstrom": [[7.743, 0.365, 5.619], [9.655, 6.299, 8.238], [7.18, 1.645, 6.494], [5.258, 7.93, 13.579], [1.966, 5.513, 5.821], [2.709, 3.937, 9.737], [10.245, 7.582, 7.453], [2.551, 9.661, 10.39], [1.325, 0.191, 10.969], [6.762, 8.245, 5.425], [7.498, 1.3, 8.072], [9.874, 9.526, 9.785], [8.402, 5.485, 7.587], [4.114, 0.338, 16.228], [0.429, 5.288, 8.159], [5.578, 0.119, 16.789], [3.124, 0.401, 6.845], [3.268, 7.054, 7.583], [8.505, 5.737, 15.749], [3.021, 3.787, 11.304], [6.406, 5.381, 11.775], [9.973, 4.476, 5.868], [5.022, 6.09, 11.309], [3.845, 5.1, 11.876], [5.882, 6.712, 7.412], [0.702, 4.97, 12.836], [4.362, 7.015, 14.605], [7.985, 8.149, 11.522], [1.796, 0.036, 7.715], [5.55, 1.588, 6.295], [4.544, 6.226, 8.17], [3.945, 10.269, 10.755], [3.195, 3.532, 8.262], [9.262, 6.876, 9.683], [8.064, 0.909, 11.266], [7.275, 10.379, 10.205], [7.333, 4.942, 14.889], [1.057, 1.199, 8.61], [6.973, 10.341, 8.621], [4.412, 6.795, 5.285], [4.245, 4.676, 7.788], [9.366, 8.758, 5.433], [4.045, 2.17, 8.371], [10.361, 7.811, 11.831], [7.913, 9.271, 6.014], [8.308, 4.665, 6.19], [7.144, 5.593, 5.386], [2.264, 9.379, 8.761], [6.851, 1.819, 11.842], [2.872, 6.86, 6.006], [5.365, 10.351, 8.263], [4.789, 6.374, 9.747], [7.734, 9.245, 7.662], [4.868, 7.49, 12.074], [6.051, 6.814, 5.8], [9.424, 1.483, 10.454], [7.751, 3.126, 6.164], [9.325, 8.215, 10.627], [9.281, 6.832, 14.814], [1.243, 8.943, 13.747], [0.993, 4.576, 14.394], [1.903, 3.441, 7.25], [6.793, 7.531, 14.004], [0.908, 4.65, 6.727], [3.908, 2.566, 11.74], [1.324, 7.965, 12.47], [0.64, 10.018, 6.744], [0.274, 8.526, 6.253], [4.538, 0.976, 7.413], [0.13, 0.529, 9.899], [1.712, 7.989, 5.615], [8.72, 0.184, 12.571], [6.212, 7.587, 19.917], [2.197, 5.806, 21.894], [0.355, 3.293, 15.921], [10.17, 2.311, 21.687], [0.683, 8.607, 17.661], [2.198, 9.307, 21.896], [2.303, 3.856, 18.397], [5.01, 5.721, 19.499], [0.747, 2.599, 17.846], [10.188, 2.223, 19.561], [1.032, 7.607, 20.077], [3.664, 9.305, 23.294], [6.328, 0.562, 22.192], [7.443, 2.314, 21.895], [4.915, 5.812, 21.71], [6.328, 7.56, 22.192], [4.792, 1.901, 14.163], [4.958, 0.559, 23.667], [3.699, 7.298, 19.776], [7.774, 4.062, 23.711], [10.307, 9.187, 19.35], [3.706, 4.228, 19.732], [0.677, 4.012, 20.002], [7.44, 9.312, 21.897], [9.452, 2.08, 15.39], [3.663, 2.305, 23.294], [8.92, 2.311, 23.275], [10.213, 7.561, 23.641], [7.772, 0.564, 23.71], [10.169, 5.81, 21.687], [3.662, 5.806, 23.292], [4.915, 9.311, 21.711], [9.583, 4.841, 16.552], [3.606, 2.215, 15.682], [2.515, 7.555, 23.71], [8.722, 9.82, 18.345], [2.516, 4.056, 23.71], [4.959, 7.557, 23.667], [1.084, 0.556, 22.175], [4.392, 6.543, 17.49], [2.544, 7.614, 18.091], [1.084, 4.056, 22.172], [5.606, 0.622, 19.992], [2.515, 0.555, 23.715], [5.663, 5.528, 16.243], [8.92, 5.81, 23.274], [2.759, 5.69, 14.935], [4.43, 4.406, 15.065], [10.214, 4.057, 23.643], [9.103, 7.309, 19.252], [10.211, 0.56, 23.642], [4.959, 4.059, 23.668], [5.682, 9.352, 17.846], [4.916, 2.312, 21.711], [3.718, 2.446, 17.891], [5.726, 4.374, 17.776], [4.676, 9.244, 19.649], [6.271, 4.094, 20.13], [2.198, 2.304, 21.896], [10.491, 5.986, 19.613], [1.083, 7.557, 22.172], [8.919, 9.31, 23.275], [5.374, 2.525, 19.126], [7.442, 5.811, 21.895], [7.475, 6.567, 16.785], [8.563, 2.178, 18.645], [7.774, 7.56, 23.709], [6.328, 4.061, 22.193], [10.169, 9.31, 21.687], [2.312, 8.287, 11.248], [0.581, 0.483, 19.948], [6.203, 1.491, 17.477], [1.518, 5.784, 18.363], [3.04, 9.472, 18.662], [2.355, 4.205, 16.413], [1.745, 1.907, 15.081], [1.635, 6.412, 13.04], [7.668, 9.502, 14.021], [8.375, 0.943, 16.86], [6.828, 10.305, 15.789], [5.385, 9.547, 13.525], [7.423, 8.12, 18.24], [1.546, 3.901, 11.984], [0.167, 0.635, 13.842], [9.699, 5.066, 12.439], [2.069, 7.093, 16.059], [9.41, 9.83, 15.286], [5.854, 3.605, 13.196], [8.074, 6.359, 12.683], [0.244, 8.23, 15.555], [4.925, 0.788, 12.252]]}, "structure_after_r2SCAN": {"cell_angstrom": [10.5, 10.5, 29.0], "elements": "O Si Si Si O O O Si O O O O O O O Si O O Si Si O O Si O O Si O O Si O Si O Si O Si O O O Si O O O O O Si Si O O O Si O O O O Si O O Si O O O O O Si O Si O Si Si Si O O O O Hf O O O Hf Hf O Hf O Hf Hf O O Hf O O O O Hf O O O O Hf Hf O O O Hf O O Hf O O O O Hf O Hf Hf O O Hf Hf Hf O O O O O O O O O Hf O O Hf Hf Hf Hf O O O O Hf O O O O O O O O O Lu Lu O O Lu O Ca O O O Ca Lu Lu Lu", "tags": "0001010110010101001110110111000101111000000100001001010101111010110001011212121111122222121211121222222211212221121212112122121111212212112221111111111111111111111", "positions_angstrom": [[7.743, 0.365, 5.619], [9.655, 6.299, 8.238], [7.18, 1.645, 6.494], [5.459, 7.846, 13.512], [1.966, 5.513, 5.821], [2.736, 3.946, 9.741], [10.245, 7.582, 7.453], [2.617, 9.632, 10.362], [1.377, 0.143, 10.972], [6.762, 8.245, 5.425], [7.498, 1.3, 8.072], [9.925, 9.512, 9.783], [8.402, 5.485, 7.587], [4.355, 0.241, 16.029], [0.429, 5.288, 8.159], [5.833, 0.026, 16.557], [3.124, 0.401, 6.845], [3.268, 7.054, 7.583], [8.772, 5.599, 15.605], [3.214, 3.692, 11.256], [6.579, 5.351, 11.644], [9.973, 4.476, 5.868], [5.162, 6.03, 11.26], [4.028, 5.004, 11.861], [5.882, 6.712, 7.412], [0.887, 4.836, 12.732], [4.567, 6.922, 14.526], [8.16, 8.173, 11.659], [1.796, 0.036, 7.715], [5.55, 1.588, 6.295], [4.544, 6.226, 8.17], [4.006, 10.246, 10.704], [3.195, 3.532, 8.262], [9.215, 6.889, 9.67], [8.196, 0.922, 11.195], [7.315, 10.367, 10.204], [7.632, 4.832, 14.681], [1.057, 1.199, 8.61], [6.973, 10.341, 8.621], [4.412, 6.795, 5.285], [4.245, 4.676, 7.788], [9.366, 8.758, 5.433], [4.045, 2.17, 8.371], [10.525, 7.694, 11.72], [7.913, 9.271, 6.014], [8.308, 4.665, 6.19], [7.144, 5.593, 5.386], [2.264, 9.379, 8.761], [7.031, 1.86, 11.768], [2.872, 6.86, 6.006], [5.365, 10.351, 8.263], [4.825, 6.357, 9.73], [7.734, 9.245, 7.662], [5.006, 7.424, 12.024], [6.051, 6.814, 5.8], [9.5, 1.506, 10.348], [7.751, 3.126, 6.164], [9.414, 8.202, 10.634], [9.54, 6.696, 14.657], [1.481, 8.82, 13.593], [1.113, 4.543, 14.315], [1.903, 3.441, 7.25], [6.967, 7.376, 13.945], [0.908, 4.65, 6.727], [4.178, 2.492, 11.536], [1.5, 7.827, 12.334], [0.64, 10.018, 6.744], [0.274, 8.526, 6.253], [4.538, 0.976, 7.413], [0.19, 0.504, 9.886], [1.712, 7.989, 5.615], [8.909, 0.187, 12.449], [6.498, 7.5, 19.694], [2.481, 5.714, 21.655], [0.604, 3.166, 15.764], [10.454, 2.219, 21.448], [0.969, 8.54, 17.457], [2.482, 9.215, 21.658], [2.58, 3.758, 18.213], [5.301, 5.635, 19.261], [1.052, 2.463, 17.65], [10.46, 2.115, 19.329], [1.302, 7.503, 19.84], [3.947, 9.213, 23.055], [6.612, 0.47, 21.953], [7.727, 2.221, 21.656], [5.199, 5.719, 21.471], [6.612, 7.468, 21.954], [5.003, 1.814, 13.985], [5.242, 0.467, 23.428], [3.977, 7.211, 19.566], [8.058, 3.97, 23.472], [10.584, 9.096, 19.137], [3.998, 4.148, 19.519], [0.957, 3.91, 19.776], [7.724, 9.22, 21.658], [9.717, 1.979, 15.175], [3.947, 2.213, 23.055], [9.204, 2.218, 23.036], [10.496, 7.469, 23.403], [8.056, 0.471, 23.471], [10.453, 5.718, 21.448], [3.946, 5.713, 23.053], [5.199, 9.219, 21.472], [9.821, 4.713, 16.456], [3.845, 2.126, 15.512], [2.799, 7.463, 23.472], [9.003, 9.726, 18.121], [2.799, 3.964, 23.471], [5.243, 7.465, 23.428], [1.368, 0.464, 21.936], [4.676, 6.491, 17.295], [2.821, 7.523, 17.899], [1.367, 3.963, 21.933], [5.89, 0.538, 19.754], [2.799, 0.463, 23.476], [5.902, 5.495, 16.011], [9.204, 5.717, 23.036], [2.971, 5.561, 14.761], [4.686, 4.32, 14.884], [10.498, 3.965, 23.404], [9.383, 7.224, 19.025], [10.495, 0.468, 23.404], [5.243, 3.967, 23.43], [5.95, 9.265, 17.619], [5.2, 2.22, 21.472], [3.987, 2.349, 17.695], [5.966, 4.309, 17.534], [4.956, 9.157, 19.418], [6.577, 4.012, 19.887], [2.482, 2.212, 21.658], [10.75, 5.88, 19.372], [1.367, 7.464, 21.934], [9.203, 9.218, 23.036], [5.666, 2.454, 18.884], [7.726, 5.719, 21.656], [7.747, 6.44, 16.616], [8.845, 2.064, 18.407], [8.057, 7.468, 23.47], [6.612, 3.969, 21.954], [10.452, 9.218, 21.448], [2.453, 8.197, 11.109], [0.861, 0.386, 19.723], [6.459, 1.407, 17.226], [1.804, 5.683, 18.16], [3.315, 9.387, 18.447], [2.622, 4.089, 16.223], [1.991, 1.838, 14.876], [1.823, 6.274, 12.86], [7.941, 9.338, 13.806], [8.635, 0.817, 16.621], [7.084, 10.194, 15.569], [5.632, 9.451, 13.412], [7.707, 8.036, 18.017], [1.795, 3.693, 12.052], [0.431, 0.555, 13.641], [9.912, 4.914, 12.237], [2.297, 6.959, 15.878], [9.659, 9.724, 15.094], [6.051, 3.542, 13.04], [8.286, 6.206, 12.612], [0.488, 8.129, 15.397], [5.155, 0.694, 12.134]]}, "run_times": ["melt and quench of 2 cells with the learned potential PET-MAD, 64 runs (163 atoms): 2,431 to 6,362 s each on 4 vCPUs (AMD EPYC, Intel Xeon).", "r²SCAN relaxation, 128 runs (163 atoms): 152 to 1,458 s each on 16 vCPUs (AMD EPYC, Intel Xeon).", "HSE06 single point, 4 runs (163 atoms): 861 to 1,273 s each on 16 vCPUs (AMD EPYC, Intel Xeon)."]}